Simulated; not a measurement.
{"property": "capture of carriers at a defect's level", "host": "monoclinic HfO₂", "formula": "HfO2", "space_group": "P2_1/c", "defect": "a vacancy of Hf", "symbol": "v_Hf", "level": "(-2/-3)", "method": "Every value is calculated by DFT, and not measured, in our plane-wave PAW DFT code. Each is under its method's name: the screened hybrid HSE06; DD-r²SCAN, which is r²SCAN with a share of 1/ε∞ = 0.22 of unscreened exact exchange; the middle-range hybrid HISS; or plain r²SCAN, whose gap is too narrow. The cell has 144 sites, on r²SCAN's lattice, with one mean-value k-point and smooth cutoffs centred on 510 eV (HSE06 and HISS) and 540 eV (DD-r²SCAN and r²SCAN). Each charge's start came from a search of many sites, shapes and spins in r²SCAN and HSE06, on an earlier build. HSE06 relaxed those starts. To find two states that a downhill path joins, one charge's structure is then given the other charge and relaxed. Each method relaxed both states at those spins, and followed each along the line through the minima, with closed shells kept unpolarised. Lower electronic states were searched for at both minima's structures, and not at the other points. The points take a looser SCF tolerance than the default, which moved a test's energy by under 0.2 meV. Where the carrier leaves its orbital on the defect, the difference of the two curves is extended as a straight line. Levels have Kumagai and Oba's correction (Phys. Rev. B 89, 195205), and count from that method's own band edges. The ions beyond the cell are added, as a second vibration that a point charge displaces, to the relaxation energies, Huang–Rhys factors, light, barriers and cross-sections. Cross-sections follow Alkauskas, Yan and Van de Walle (Phys. Rev. B 90, 075202), on each method's anharmonic curves. All take HSE06's electron–phonon coupling with the bands within 26 meV of the edge, uncorrected for the cell's charge, and a point charge's Sommerfeld factor at HSE06's harmonic mean mass. That analysis is by our own code. There is no spin–orbit coupling, dispersion term, vibrational entropy or narrowing of the gap by vibrations.", "lab_check": {"result": "This kind missed most of the marks that were set before it was compared with measurements. Only its levels passed. The figures are HSE06's, mostly for Si, Ge and GaN, and no gate oxide or silicon nitride was checked.", "levels": "Passed in HSE06 and DD-r²SCAN, and missed in the other two. 55 of 57 were found, and missed by 0.13 eV on average (10% of the gap), and by up to 0.67. DD-r²SCAN's missed by 0.13, HISS's by 0.18 and r²SCAN's by 0.28. Differences within a host missed by 0.14 eV, which is 90% of their mean size, though those over 0.2 eV had the right sign in 93% of pairs. The only three in oxides (Ga₂O₃ and ZnO) were all about 0.4 eV too shallow (34 to 71% of their depth). HSE06's gaps of GaN and AlN are 8% too narrow, and the other hybrids' 5 to 16% too wide. Oxides' gaps may be further off.", "relaxation_energies": "Missed. 20 were too large by 0.17 eV on average (53% of the measured mean), as an offset and not a factor, and the other hybrids' were larger still. In GaN about 0.07 eV of that comes from how the measured ones are defined. Changes within a host were good to 28%, and those over 0.1 eV had the right sign in 96% of pairs. Ten phonon energies were 37% too low, largely as they leave out the ions beyond the cell.", "light": "Missed. All 16 energies were too low, by 0.45 eV on average (17%; DD-r²SCAN's missed by 12% and HISS's by 11%) and by up to 1.3 in ZnO, though changes over 0.2 eV within a host all had the right sign. Ten widths in GaN were within 11% on average, but their order was unreliable.", "cross_sections": "Missed badly. 30 of 44 got a value. The 16 that release under three times their relaxation energy were off by a median factor of 10, and by up to 10⁵. The other 14 were off by a median factor of about 6,000, and by up to 10¹⁰ or more, nearly all too low, as were all 7 at attractive centres.", "barriers": "Missed. The cross-sections' own had a value for only 11, which missed by 0.02 eV on average, or as much as their size. Of the 16 classical barriers on the curves, 8 were under 0.1 eV, and the rest were 0.12 to 2.3 eV. So a high barrier or a small cross-section here doesn't show that the real capture is slow."}, "known_error": "A random sample, of 69 levels of 25 defects, was repeated in HSE06 in a cell about twice as large, at one k-point. In gaps over 2 eV the levels moved by 0.3% of the gap on average, the relaxation energies by 1.5% of their mean and the barriers by 5% of theirs. In narrower gaps those were 1.3%, 7% and 27%, the last mostly in a few cases. Cross-sections typically moved under twofold, but at worst by over 10⁵ (in Ge). By the later, fuller set of those repeats, about one in nine distances between the minima, and one in seven Huang–Rhys factors, moved by 10% or more. Searching 26 crossings in all coordinates changed their barriers by about 20% of their mean, and lowered 5 by over 0.1 eV. In a small cell, VASP's HSE06 repeated 172 sums of the two relaxation energies to 0.3% of their mean in the wider gaps, and to 0.5% in the narrower. In one more it ended in another electronic state, and was 55% higher. A barrier that rests on an extended curve is rough. Searching 61 defects again, with three times the random moves, found a lower state at 7 of their 183 stable charges (4%).", "definitions": "Q is the mass-weighted distance along the straight line from the higher charge's minimum (x = 0) to the lower's (x = 1). A charge's relaxation energy is its energy at the other's structure above its own minimum. Its phonon energy is from the cell's curvature along Q about that minimum, and its Huang–Rhys factor counts the phonons in its relaxation. A barrier on the curves is the least classical energy at which the two states meet, with the carrier at its band's edge. Tunnelling or a crossing off the line can make a real activation energy far lower, and a repulsive centre's field adds to it. Marcus's is (released − λ)²/4λ, for the mean relaxation energy λ, where the two are within twofold. A capture is inverted if it releases more than the final charge's relaxation energy. Light's energies are vertical ones, between the level and that band's edge. They're given where they lie in the gap and both charges keep the carrier on the defect, and don't show that it glows. A width is at half height, for a Gaussian. It takes one vibration along the line for all those in the cell, and so is narrower than they would give wherever soft and stiff ones both take part. A cross-section is for direct capture by many phonons alone, into one final structure, and is the coefficient over √(3kT/m), with the density-of-states mass. It leaves out capture through excited or hydrogen-like states, other vibrations, Auger capture and light, so a real one can be far larger. The carrier is taken to be in its band, though many oxides trap holes by themselves. A host's atom between the sites, with an empty site beside it, has sometimes just swung aside by about 1 Å, with its bonds whole. A small v is a vacancy.", "notes_with_values_in_HSE06_unless_they_name_another_method": ["In this host HSE06 traps a hole with no defect, about 0.11 eV from its band's edge. So a defect binds one only by as much as its level is deeper than that.", "Some of these results are doubtful; see the notes after them."], "band_gap_eV": {"HSE06": 5.72, "DD-r²SCAN": 6.58, "HISS": 6.58, "r²SCAN": 4.59}, "level_above_valence_band_eV": {"HSE06": 2.36, "DD-r²SCAN": 2.52, "HISS": 2.81, "r²SCAN": 1.36}, "distance_between_the_minima_u½Å": {"HSE06": 7.52, "DD-r²SCAN": 7.55, "HISS": 6.61, "r²SCAN": 7.66}, "longest_move_of_an_atom_Å": {"HSE06": 1.1, "DD-r²SCAN": 1.13, "HISS": 0.83, "r²SCAN": 1.13}, "part_of_each_relaxation_energy_from_ions_beyond_the_cell_eV": 0.28, "states": [{"charge": -2, "net_spin_μB": 0, "structure_in_HSE06": "One O lies between the sites, with 1 O at 1.43 Å and 2 Hf at 2.19 to 2.47 Å. A 7-fold site of Hf is empty, 2.13 Å from the O. A 3-fold site of O is empty, 1.30 Å from the O. The two empty sites are 2.04 Å apart.", "relaxation_energy_eV": {"HSE06": 2.95, "DD-r²SCAN": 3.09, "HISS": 3.83, "r²SCAN": 1.66}, "phonon_energy_meV": {"HSE06": 72, "DD-r²SCAN": 70, "HISS": 99, "r²SCAN": 64}, "Huang_Rhys_factor": {"HSE06": 40.0, "DD-r²SCAN": 43.0, "HISS": 39.0, "r²SCAN": 25.0}}, {"charge": -3, "net_spin_μB": 1, "structure_in_HSE06": "A 7-fold site of Hf is empty.", "relaxation_is_a_rough_one_from_an_extended_curve_in": "r²SCAN", "relaxation_energy_eV": {"HSE06": 4.03, "DD-r²SCAN": 4.39, "HISS": 4.42, "r²SCAN": 4.15}, "phonon_energy_meV": {"HSE06": 32, "DD-r²SCAN": 33, "HISS": 32, "r²SCAN": 31}, "Huang_Rhys_factor": {"HSE06": 120.0, "DD-r²SCAN": 130.0, "HISS": 130.0, "r²SCAN": 130.0}}], "electron_capture": {"reaction": "v_Hf(-2) + e⁻ → v_Hf(-3)", "centre": "repulsive", "energy_released_eV": {"HSE06": 3.36, "DD-r²SCAN": 4.06, "HISS": 3.77, "r²SCAN": 3.22}, "barrier_rests_on_an_extended_curve_in": "HSE06, DD-r²SCAN, HISS and r²SCAN", "barrier_on_the_curves_eV": {"DD-r²SCAN": 0.06, "HISS": "0.0 to 0.1, by where the extension begins"}, "Marcus's_barrier_eV": {"HSE06": 0.0, "DD-r²SCAN": 0.01, "HISS": 0.01}, "doubts_on_the_cross_section": "In HSE06, DD-r²SCAN and r²SCAN the curves cross close to the minimum at which the coupling was taken, where a coupling that is linear in the move vanishes, so the cross-section may be off tenfold or more, mostly by being too small. The coupling was taken at a minimum beyond the stretch over which the curves follow one orbital, so it may be another orbital's.", "direct_multiphonon_cross_section_at_300_K_cm²": {"HSE06": 1.4e-20, "DD-r²SCAN": 6.8e-20, "r²SCAN": 3e-20}, "its_range_among_the_hybrids_in_decades": 0.7, "in_HSE06": {"coupling_eV_per_u½Å": 0.098, "coupling_taken_at": "v_Hf(-2)", "Sommerfeld_factor_at_300_K": 0.00016, "coefficient_at_300_K_cm³_per_s": 1.3e-13, "cross_section_cm²": {"150 K": 4e-22, "450 K": 1.1e-19}, "its_activation_energy_near_300_K_eV": 0.14}}, "hole_capture": {"reaction": "v_Hf(-3) + h⁺ → v_Hf(-2)", "centre": "attractive", "energy_released_eV": {"HSE06": 2.36, "DD-r²SCAN": 2.52, "HISS": 2.81, "r²SCAN": 1.36}, "barrier_rests_on_an_extended_curve_in": "r²SCAN", "barrier_on_the_curves_eV": {"r²SCAN": "0.3 to 0.5, by where the extension begins"}, "Marcus's_barrier_eV": {"HSE06": 0.09, "DD-r²SCAN": 0.1, "HISS": 0.11}, "doubts_on_the_cross_section": "The coupling was taken at a minimum beyond the stretch over which the curves follow one orbital, so it may be another orbital's. An attractive centre often captures much faster through its hydrogen-like states.", "direct_multiphonon_cross_section_at_300_K_cm²": {"HSE06": 1.5e-16, "DD-r²SCAN": 1.8e-15}, "its_range_among_the_hybrids_in_decades": 1.1, "in_HSE06": {"coupling_eV_per_u½Å": 0.03, "coupling_taken_at": "v_Hf(-2)", "Sommerfeld_factor_at_300_K": 45.0, "coefficient_at_300_K_cm³_per_s": 9.9e-10, "cross_section_cm²": {"150 K": 8.4e-21, "450 K": 3.3e-15}, "its_activation_energy_near_300_K_eV": 0.25}}, "agreement_between_methods": {"the_level_lies": {"in the gap's lower half": "HSE06, DD-r²SCAN, HISS and r²SCAN"}, "the_lower_barrier_on_the_curves_is": {"the electron's": "HSE06 and DD-r²SCAN"}, "the_electron's_capture_is": {"not inverted": "HSE06, DD-r²SCAN, HISS and r²SCAN"}, "the_hole's_capture_is": {"not inverted": "HSE06, DD-r²SCAN, HISS and r²SCAN"}, "range_of_λ_among_the_hybrids_as_percent_of_its_mean": 17}, "atoms_in_HSE06": {"orbital_that_takes_the_carrier": "By Löwdin's projections at x = 0.5 and one k-point, which can make like atoms differ, it has 49% on O1 (mostly p) and 28% on O2 (mostly p), and 2% on the half of the atoms that is furthest from the defect.", "bonds_and_near_distances_that_change_most_Å_from_-2_to_-3": ["O2–O1 1.431 → 2.977", "Hf2–O1 3.369 → 2.210", "Hf3–O1 2.472 → 3.515", "O6–O1 3.230 → 2.682", "O7–O1 2.877 → 3.343", "O5–O1 4.353 → 3.931", "Hf4–O13 2.144 → 2.354", "Hf4–O2 2.104 → 1.922", "Hf3–O2 2.087 → 1.932"], "shortest_distances_between_a_vacancy's_neighbours_Å": ["O–O 1.43 → 2.98 (2.79 in the perfect crystal)", "O–O 2.62 → 2.83 (2.57 in the perfect crystal)", "O–O 2.79 → 2.75 (2.53 in the perfect crystal)", "O–O 2.80 → 2.81 (2.57 in the perfect crystal)", "O–O 2.88 → 2.87 (2.65 in the perfect crystal)", "O–O 3.23 → 2.68 (2.53 in the perfect crystal)"], "columns": "atom | place at x = 0, in Å from the defect's middle | move to x = 1, in Å | moments at x = 0 and 1, in μB | Bader charges likewise", "nearest_atoms": ["O1 | 0.29 0.68 0.61 | 0.04 -0.03 -1.10 | 0.00 0.83 | -0.70 -0.78", "O2 | 0.24 -0.20 1.73 | -0.28 -0.26 0.51 | 0.00 0.00 | -0.74 -1.29", "Hf1 | 2.15 1.50 -0.24 | 0.10 0.03 -0.13 | 0.00 0.01 | 2.75 2.74", "O3 | 1.16 -2.22 0.34 | 0.01 0.11 -0.06 | 0.00 0.02 | -1.27 -1.28", "Hf2 | -0.42 1.08 -2.66 | 0.07 -0.03 0.10 | 0.00 0.01 | 2.73 2.75", "O4 | 1.34 2.01 -2.11 | 0.09 0.13 -0.15 | 0.00 0.01 | -1.39 -1.37", "O5 | -1.47 -2.69 -1.50 | 0.00 0.00 -0.01 | 0.00 0.00 | -1.34 -1.34", "O6 | -1.88 0.07 -1.70 | -0.09 -0.01 -0.03 | 0.00 0.00 | -1.36 -1.36", "O7 | -2.47 0.15 1.19 | -0.04 0.00 0.01 | 0.00 0.00 | -1.36 -1.36", "O8 | -1.97 -2.77 1.34 | 0.01 -0.02 -0.02 | 0.00 0.00 | -1.34 -1.34", "Hf3 | -1.17 1.09 2.56 | -0.03 -0.07 0.09 | 0.00 0.00 | 2.77 2.74", "O9 | 1.06 3.14 0.29 | -0.05 -0.14 0.03 | 0.00 0.06 | -1.35 -1.34", "O10 | 2.89 0.01 1.05 | -0.06 0.05 -0.01 | 0.00 0.00 | -1.40 -1.41", "O11 | 0.84 -0.45 -3.22 | 0.03 -0.01 0.00 | 0.00 0.01 | -1.37 -1.37", "Hf4 | 1.76 -1.61 2.12 | -0.19 0.10 0.01 | 0.00 0.00 | 2.74 2.73", "O12 | -0.36 0.30 4.41 | -0.13 0.20 0.27 | 0.00 0.00 | -1.37 -1.36", "O13 | 3.43 -2.65 1.28 | -0.01 -0.01 -0.04 | 0.00 0.00 | -1.41 -1.42"]}, "curves_in_HSE06": {"columns": "x | Q in u½Å | the cell's energy in eV above its own minimum, of v_Hf(-2) | of v_Hf(-3). Brackets mark a point that the curve leaves out, as one charge's electrons are changing their state there or before it, and a dash one that wasn't obtained.", "points": ["-0.23 | -1.71 | 2.647 | –", "-0.18 | -1.34 | 1.441 | –", "-0.13 | -0.94 | 0.631 | –", "-0.08 | -0.61 | 0.242 | (4.171)", "0.00 | 0.00 | 0.000 | (3.749)", "0.10 | 0.75 | 0.237 | 3.058", "0.20 | 1.50 | 0.753 | 2.237", "0.30 | 2.26 | 1.348 | 1.653", "0.40 | 3.01 | 1.905 | 1.275", "0.50 | 3.76 | 2.356 | 1.000", "0.60 | 4.51 | 2.599 | 0.733", "0.70 | 5.26 | 2.693 | 0.453", "0.80 | 6.02 | 2.704 | 0.218", "0.90 | 6.77 | 2.679 | 0.059", "1.00 | 7.52 | 2.663 | 0.000", "1.16 | 8.70 | (2.802) | 0.195", "1.27 | 9.53 | (3.150) | 0.649", "1.37 | 10.32 | (3.825) | 1.443", "1.47 | 11.09 | (4.972) | 2.687"]}, "host_crystal": {"primitive_cell_Å": ["5.1136 0.0000 -0.0068", "0.0000 5.1816 0.0000", "-0.8647 0.0000 5.2237"], "supercell_matrix": [[-1, 2, -1], [1, 2, 1], [2, -1, -1]], "nearest_image_Å": 12.4, "means_over_directions_in_r²SCAN": {"optical_permittivity": 4.55, "static_permittivity": 17.6, "mean_longitudinal_optical_phonon_meV": 83}, "masses_of_one_band_and_valley_in_HSE06": {"electron": {"density_of_states": 1.6, "harmonic_mean": 1.3}, "hole": {"density_of_states": 3.1, "harmonic_mean": 2.7}}}, "notes_on_the_results": {"notes_with_values_in_HSE06_unless_they_name_another_method": ["v_Hf(-2) is never the lowest charge (a negative U), by at least 0.03 eV: -1 and -4 are equal at 2.10 eV from the valence band's edge.", "At the other charge's structure v_Hf(-2) has a lower electronic state than the one whose values are given: by 1.14 eV in HSE06 (net spin 2 μB), 1.46 eV in DD-r²SCAN (net spin 2 μB), 1.81 eV in HISS (net spin 2 μB) and 0.59 eV in r²SCAN (net spin 2 μB).", "This v_Hf(-3) lies 0.09 eV above the lowest that was found at that charge, and so is metastable. The level between the two charges' lowest states is at 2.27 eV from the valence band's edge.", "v_Hf(-3) is never the lowest charge (a negative U), by at least 0.19 eV: -1 and -4 are equal at 2.10 eV from the valence band's edge.", "In HSE06, DD-r²SCAN and HISS the carrier changes its orbital on the defect between the minima. The curves keep to one orbital, so barriers beyond that change are less sure.", "In HSE06, DD-r²SCAN and HISS an atom moves by over 0.6 Å, so one straight vibration describes the change only roughly.", "In HISS an atom ended over 0.25 Å from its start, so the values are for another structure than HSE06's.", "In r²SCAN the relaxation energy of v_Hf(-2) is from a calculated point that the curves leave out, where the carrier has partly spread. The extended curve passes above it, at 1.99 eV, since the spreading lowers that point and the extension can overshoot.", "In r²SCAN a curve has a hump between the minima, so the straight line is a poor path, and its barriers, phonon energies and cross-sections may be far off."]}, "run_times": ["HSE06 relaxation and search for lower electronic states in our DFT code, 4 runs (143 atoms): 31 to 59 s each on one H200.", "HSE06 in our DFT code: both charges' relaxations, the points of both curves, and the searches for lower electronic states (143 atoms): 345 s on one H200.", "HSE06 relaxation of the perfect supercell, and band edges in the primitive cell, in our DFT code (144 atoms): 19 s on one H200.", "HSE06 electron–phonon couplings with the band edges in our DFT code (143 atoms): 66 s on one H200.", "DD-r²SCAN in our DFT code: both charges' relaxations, the points of both curves, and the searches for lower electronic states (143 atoms): 500 s on one H200.", "DD-r²SCAN relaxation of the perfect supercell, and band edges in the primitive cell, in our DFT code (144 atoms): 17 s on one H200.", "HISS in our DFT code: both charges' relaxations, the points of both curves, and the searches for lower electronic states (143 atoms): 428 s on one H200.", "HISS relaxation of the perfect supercell, and band edges in the primitive cell, in our DFT code (144 atoms): 49 s on one H200.", "r²SCAN in our DFT code: both charges' relaxations, the points of both curves, and the searches for lower electronic states (143 atoms): 974 s on 32 vCPUs (AMD EPYC).", "r²SCAN relaxation of the perfect supercell, and band edges in the primitive cell, in our DFT code (144 atoms): 20 s on 32 vCPUs (AMD EPYC)."]}